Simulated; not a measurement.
{"formula": "ScZn", "space_group": "Pm-3m", "property": "vacancy", "of": {"defect": "Zn vacancy", "charge": 0}, "method": {"name": "r²SCAN supercell, relaxed in a fixed cell", "program": "dft", "known_error": "In 25 pure metals the vacancy's energy was 0.3 eV from the measured one on average and up to 1.1 eV off; no alloy or metallic compound was checked, and of magnetic compounds only two oxides, whose O vacancies were 0.3 and 0.9 eV too high."}, "notes": ["It is in a supercell of 54 atoms that repeats every 10.0 Å.", "In the compound the chemical potential of Zn is at most its element's, and wherever it is lower, the vacancy costs less by as much."], "structure": {"cell": {"a": 3.33}, "sites": [["Sc", "1a", 0, 0, 0], ["Zn", "1b", 0.5, 0.5, 0.5]], "relaxed_in": "r²SCAN", "starting_structure": "a measured one from the Crystallography Open Database"}, "values": {"formation_energy_with_its_atom_put_in_its_element_eV": 1.75, "the_same_with_no_atom_moved_eV": 1.81, "element_as": "hcp Zn (space group P6_3/mmc)", "change_of_net_moment_muB": 0.0}, "ground_state": {"method": "r²SCAN", "program": "dft", "energy_above_hull_meV_per_atom": 0, "magnetic_order": "none"}, "notes_on_the_results": {"notes": ["Relaxing moves the nearest atoms: 8 Sc by 0.03 Å inwards; 6 Zn by 0.08 Å outwards.", "A learned potential (PET-OMat) gave DFT its first guess, and found no other low minimum by pushing the atoms around this vacancy."]}, "run_times": {"this_property": ["The learned potential PET-OMat, relaxations of a supercell with a vacancy (53 atoms, 1 defect position): 24 s on 16 vCPUs (AMD EPYC).", "r²SCAN relaxation in a fixed cell, 2 runs (3×3×3 k-mesh): 13 s (53 atoms, 4 steps) and 15 s (54 atoms, 3 steps) on 16 vCPUs (AMD EPYC).", "r²SCAN single point, 3 runs (53 atoms): from 38 s (128 k-points) to 47 s (3×3×3 k-mesh, spin-polarised) on 16 vCPUs (AMD EPYC), summing to 2.1 min.", "r²SCAN single point, 3 runs: from 4 s (2 atoms, 9×9×9 k-mesh) to 35 s (53 atoms, 3×3×3 k-mesh) on 4 vCPUs (AMD EPYC), summing to 45 s.", "Together these used 50 vCPU-minutes.", "Its runs, timed or not, include those on the perfect crystal, but not any shared ones behind its element's energy."]}}